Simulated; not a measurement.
{"formula": "In2Se3", "space_group": "I4_1/amd", "property": "refractive index and optical absorption", "method": {"name": "r²SCAN+rVV10 by independent particles, moved to HSE06's gap, without excitons, local fields, phonons or spin–orbit coupling", "program": "dft", "known_error": "In our tests on 54 crystals with direct gaps over 1.2 eV, it missed the refractive index measured below the gap by 3% on average, while Abbe numbers were about a quarter too high, and absorption near the edge was often only half the measured."}, "notes": ["The onsets share the error of HSE06's gap. In our tests on 150 semiconductors to which it gave 1 to 4 eV, HSE06 missed the measured gap by 0.3 eV on average, and was up to about 1 eV too narrow in ionic ones."], "caution": "Some of these results are doubtful; see the notes after them.", "structure": {"origin_choice": 2, "cell": {"a": 8.008, "c": 33.854}, "sites": [["In", "8c", 0, 0, 0], ["In", "8e", 0, 0.25, 0.2046], ["In", "16h", 0, 0.0231, 0.6671], ["Se", "16h", 0, 0.0049, 0.0793], ["Se", "16h", 0, 0.0082, 0.7488], ["Se", "16h", 0, 0.0239, 0.4134]], "relaxed_in": "r²SCAN+rVV10", "starting_structure": "a guess, made by putting other elements into another crystal's structure, and relaxing or resizing it with learned potentials"}, "values": {"refractive_index_at_long_wavelengths": 2.82, "electronic_permittivity": 7.95, "refractive_index_at_589_nm": 3.17, "refractive_index_at_589_nm_by_polarisation": {"across c": 3.18, "along c": 3.17}, "birefringence_at_long_wavelengths": 0.024, "birefringence_at_589_nm": 0.005, "abbe_number": null, "onset_of_direct_absorption_at_1_per_μm_eV": 1.59, "onset_above_band_gap_eV": 0.53, "onset_of_direct_absorption_at_10_per_μm_eV": 2.44, "direct_absorption_at_589_nm_per_μm": 6.2, "efficiency_of_an_ideal_solar_cell_0.5_μm_thick_by_direct_absorption_percent": 20.9}, "measured": ["Measured on In2Se3 (phase not stated): electronic permittivity 9.53."], "ground_state": {"method": "r²SCAN+rVV10", "program": "dft", "energy_above_hull_meV_per_atom": 0, "magnetic_order": "none"}, "notes_on_the_results": {"notes": ["Every transition is moved up by 0.37 eV, which makes the least direct gap 1.21 eV, as in HSE06. The band gap in HSE06 is 1.06 eV, and without phonons nothing is absorbed between the two. The calculated cell is nearly 3 copies of a smaller one, whose bands it folds together, so the least direct gap here may be an indirect gap of that smaller cell.", "The transition across r²SCAN+rVV10's least direct gap, at Γ in this cell's folded zone, is allowed: its Kane energy 2|p|²/m is 1.19 eV, as a mean over polarisations (1.8 across c and 0.00 along c). That is summed over the 2 transitions within about 0.03 eV of the lowest.", "Direct absorption that is under 1 per μm, but can still matter in a thick piece, begins at the least direct gap of 1.21 eV.", "The polarisations' onsets lie close together: their spread, from where one reaches 1 per μm to where all do, is 0.03 eV.", "Up to 8 eV, the mean ε₂, smoothed by 0.1 eV, has peaks of 11 at 4.5 eV and 11 at 5.9 eV.", "Light of 589 nm lies above the direct gap, so the index there is the real part of a complex one, which we haven't tested and which can change fast with the wavelength. The mean index rises by 0.0060 from 656 to 486 nm, for an Abbe number of 360.8, which doesn't count, since the crystal absorbs at or near those wavelengths.", "Sunlight (AM1.5G) offers 45.4 mA/cm² above the band gap of 1.06 eV, of which a film 500 nm thick on a mirror, with no reflection at its front, absorbs 30.0 by direct transitions. With only the radiative loss of a perfect absorber with that gap, a film's efficiency would be 20.9%.", "The remaining notes are on the crystal's structure and ground state.", "At its size, the gap in r²SCAN+rVV10 is typically 20 to 40% too narrow, by our tests, and can be under half the real one."]}, "run_times": {"this_property": ["HSE06 single point with band energies (40 atoms, 9 k-points, bands at 1 k-point): 60 s on 32 vCPUs (Intel Xeon).", "r²SCAN+rVV10 single point with independent-particle optics (40 atoms, 75 k-points, 489 bands, k·p interpolation between the k-points): 1.9 min on 16 vCPUs (Intel Xeon).", "r²SCAN+rVV10 single point with independent-particle optics (40 atoms, 75 k-points, 1 k-point for the optics, 61 empty bands): 77 s on 16 vCPUs (Intel Xeon).", "Together these used 82 vCPU-minutes."]}}